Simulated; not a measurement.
{"series": "The residual resistivity of Cu (fcc) with P on sites of Cu", "what_changes": "their number", "about": "These values are gathered from the members' own records, and the series may have further members that aren't given here. A pair of members is compared in the methods that have both. The methods disagree on it if two put it in opposite orders, each by more than any stated margin, and it's otherwise too close to tell if one is within that margin. Signs are counted likewise. A percentage is null where the mean size is within the margin. Agreement between methods doesn't show that they're right.", "quantities": [{"quantity": "the residual resistivity, in µΩ·cm", "methods_and_checks": ["The Kubo–Greenwood formula on plane-wave DFT in VASP, with our own extrapolation from an added scattering rate η to none, in three random supercells of about 200 sites, with their atoms at rest after relaxations by a learned potential and then PBEsol. The cells' scatter leaves a value unsure by several per cent or more, in all the methods alike, so close members' order is unsure. We didn't calculate whether a crystal would hold so much disorder. We compared about 680 of our results with about 3 defects for each 100 sites, in PBEsol, with the dilute limit by another method and program, which they needn't match exactly. In hosts with ample carriers, about 530 defects with no spin gave a median of 0.99 times that limit, with four fifths between 0.78 and 1.22 times, and all between 0.3 and 2.5. Another 70 weak scatterers, whose limit is under 5 µΩ·cm, gave 0.8 to 2.3 times, and 34 that were run with spin 0.2 to 1.9. In semimetals and other hosts with few carriers, 46 gave 0.1 to 3.3 times. That leaves out the cases that we call unresolved and ten whose guests lay in another place, and no larger amount was compared. The functionals share these errors, so their spread is no bound on them. This method narrowly passed its lab check on crystals. r²SCAN (or PBEsol, for three with moments) was off by a factor of 1.32 on average, where our limit for passing is 1.35, against the measured residual resistivities of 21 crystals with 2 to 26% of vacancies or solutes. It gave 0.6 to 1.3 times the measured value, but 3.5 times for one nitride whose perfect crystal is unstable. It put in the right order all ten pairs that differ only in amount, and whose measured values differ by over 20%. None had interstitials or exchanged atoms, and none was of NiAl, TiN, Ru, Mo, Rh or Ir."], "members": [{"member": "2.9 for each 100 of all its sites", "r²SCAN": 16.7, "PBEsol": 16.2, "LDA": 16.2}, {"member": "5.8 for each 100 of all its sites", "r²SCAN": 33.7, "PBEsol": 32.1, "LDA": 32.0}, {"member": "12.0 for each 100 of all its sites", "r²SCAN": 67.2, "PBEsol": 63.3, "LDA": 63.3}], "agreement": {"margin": 2.0, "all methods": {"on_each_member's_sign": {"agree": 3, "disagree": 0}, "on_each_pair's_order": {"agree": 3, "disagree": 0}}, "PBEsol against r²SCAN": {"on_each_member's_sign": {"agree": 3, "disagree": 0}, "on_each_pair's_order": {"agree": 3, "disagree": 0}, "mean_difference": -2.0, "mean_absolute_difference_as_percent_of_the_mean_size": 5.1, "mean_absolute_difference_in_changes_between_members_as_percent_of_their_mean_size": 6.7}, "LDA against r²SCAN": {"on_each_member's_sign": {"agree": 3, "disagree": 0}, "on_each_pair's_order": {"agree": 3, "disagree": 0}, "mean_difference": -2.03, "mean_absolute_difference_as_percent_of_the_mean_size": 5.2, "mean_absolute_difference_in_changes_between_members_as_percent_of_their_mean_size": 6.7}}}]}